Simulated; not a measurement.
{"formula": "BaSr2MnCl8", "space_group": "P2/m", "property": "magnetic ground state among collinear orders", "method": {"name": "r²SCAN+U+rVV10 (U = 1.7 eV on Mn)", "program": "dft", "known_error": "On oxides and halides with a U in our tests, it told rightly whether a magnet has a net moment or is an antiferromagnet in 158 of 184, missed measured ordered moments by 0.3 μB on average, and gave an order to 10 of 11 that really have none. Its competing phases and elements may have used any of our builds. Put on one zero, their energies agreed within 0.13 meV per atom in nine of ten, but about one magnetic run in fifty ended in another state."}, "notes": ["The moments are spins alone, and a site's is that within a sphere whose radius is about 0.4 of its atom's shortest bond.", "In our tests on five chlorides and bromides, the gap in r²SCAN with a U was up to 1.5 eV too narrow."], "caution": "Some of these results are doubtful; see the notes after them.", "values": {"magnetic_order": "ferromagnetic", "kind_of_order_is_decided_in_this_method": false, "net_moment_μB_per_formula_unit": 5.0, "magnetisation_T": 0.16, "site_moments_μB": {"Mn": 4.53}, "list_of_orders": [{"order": "spins opposed in none of the Mn–Mn pairs at 6.35 Å, all at 6.48 Å and all at 8.76 Å", "energy_meV_per_magnetic_atom": -0.2}, {"order": "spins opposed in none of the Mn–Mn pairs at 6.35 Å, all at 6.48 Å and none at 8.76 Å", "energy_meV_per_magnetic_atom": -0.2}, {"order": "spins opposed in all of the Mn–Mn pairs at 6.35 Å, none at 6.48 Å and all at 8.76 Å", "energy_meV_per_magnetic_atom": -0.1}, {"order": "spins opposed in all of the Mn–Mn pairs at 6.35 Å, none at 6.48 Å and none at 8.76 Å", "energy_meV_per_magnetic_atom": -0.1}, {"order": "parallel spins", "energy_meV_per_magnetic_atom": 0}]}, "structure": {"cell": {"a": 6.484, "b": 8.761, "c": 6.348, "beta": 89.87}, "sites": [["Ba", "1a", 0, 0, 0], ["Sr", "2l", 0.5, 0.2651, 0.5], ["Mn", "1b", 0, 0.5, 0], ["Cl", "2m", 0.2562, 0, 0.6052], ["Cl", "2n", 0.2325, 0.5, 0.667], ["Cl", "4o", 0.2345, 0.2874, 0.1373]], "relaxed_in": "r²SCAN+U+rVV10 (U = 1.7 eV on Mn)", "starting_structure": "a calculated one from the Alexandria database"}, "ground_state": {"method": "r²SCAN+U+rVV10", "program": "dft", "energy_above_hull_meV_per_atom": 98}, "notes_on_the_results": {"notes": ["By their coarse meshes of k-points, the list's energies can be several meV off.", "The lowest orders that were compared lie within 1 meV per magnetic atom of each other, so in this method the crystal would order only below about 10 K, if at all, unless other pairs of spins couple more strongly.", "The magnetic order is undecided, since the lowest states are too close to rank with confidence. One of them has opposed spins and no net moment, and the values are for another.", "No state is clearly lower than this one, of those found from eight collinear starts. The list's distances and energies, per Mn, are from rougher runs with fewer k-points, on the structure relaxed from parallel spins. With the full k-points, and relaxed only where that promised a gain, the best other state lies 0.2 meV per Mn lower. That is so slight that parallel spins are shown by convention. The gap depends on the order: in r²SCAN+U+rVV10 and on the same k-points, another state, with opposed spins and no net moment, has a gap that is 0.19 eV wider. The list leaves out further states, from 0.0 up."]}}